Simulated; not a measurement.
{"formula": "NiPt", "space_group": "I4/mmm", "property": "orbital make-up of the electronic states", "method": {"name": "r²SCAN, with Löwdin's projections of the states", "program": "our DFT code", "known_error": "In our tests on 61 crystals, our DFT code and VASP agreed within 0.05 eV on a centre and 1 point on a share nine times in ten, but another choice of orbitals often changes a share by 10 to 60% of itself, and typically moves a centre by 0.1 eV, or by 0.3 for an early metal's d and 0.7 for a metal's p."}, "notes": ["Our DFT code projects the states on free atoms' orbitals, made orthogonal by Löwdin's method, and our own script averages over energy, so counts and shares are approximate.", "A shell's centre is the mean energy of the middle 80% of its filled states, over all its element's atoms, and its marks are the means around their 10% and 90% points. Its count includes its share of the bonds, so a formally empty shell has one too.", "Energies are from the Fermi level, and states are counted down to −12 eV. A shell may have gaps between its marks, so its centre is a mean and needn't be a level. Weight in a distant band can pull a mark far out, and the centre too.", "Densities of states are of both spins, and are converged to about 5%, except beside narrow peaks and in dips. Those at the Fermi level are averaged over about 0.1 eV, so beside a steep edge they take in its tail.", "The rest of the states lies in shells that aren't named, such as most elements' outer s, or in no orbital, as between the atoms. Most metals' empty p shells aren't projected on, so their neighbours' counts and shares take in part of that weight.", "These states are calculated without spin–orbit coupling, which would split Pt 5d.", "The remaining notes are on the crystal's structure and ground state.", "r²SCAN can give a metal moments that are too large, or that the real one lacks, and can choose the wrong order."], "caution": "The crystal's structure or ground state is in some doubt; see the notes after the results.", "structure": {"cell": {"a": 3.774, "c": 14.761}, "sites": [["Ni", "4d", 0, 0.5, 0.25], ["Ni", "4e", 0, 0, 0.1337], ["Pt", "4c", 0, 0.5, 0], ["Pt", "4e", 0, 0, 0.3639]], "relaxed_in": "r²SCAN", "starting_structure": "a calculated one from the Alexandria database"}, "values": {"filled_shells": {"Ni 3d": {"electrons_per_atom": 8.7, "centre_eV": -2.13, "lower_mark_eV": -4.3, "upper_mark_eV": -0.6}, "Pt 5d": {"electrons_per_atom": 9.0, "centre_eV": -3.6, "lower_mark_eV": -6.1, "upper_mark_eV": -0.8}}, "states_at_the_fermi_level_per_eV_per_atom": 0.83, "mean_states_per_eV_per_atom_in_ranges_from_the_fermi_level": {"−1.5 to 0 eV": 1.69, "−0.3 to 0 eV": 1.17, "0 to 0.3 eV": 0.86, "0 to 1.5 eV": 0.62}, "shares_at_the_fermi_level_percent": {"Ni 3d": 56, "Pt 5d": 35, "the rest": 9}, "states_at_the_fermi_level_per_eV_per_atom_of_its_element": {"Ni 3d": 0.93, "Pt 5d": 0.59}}, "ground_state": {"method": "r²SCAN", "program": "our DFT code", "energy_above_hull_meV_per_atom": 51, "magnetic_order": "ferromagnetic"}, "notes_on_the_results": {"notes": ["Within 1.5 eV of the Fermi level the density of states, per eV and atom and averaged over about 0.1 eV, is highest (2.29) at −1.10 eV. Within 1.5 eV of the Fermi level it is lowest (0.27) at +1.15 eV.", "The remaining notes are on the crystal's structure and ground state.", "The crystal lies 51 meV per atom above another structure of this formula, one from the Materials Project in space group P4/mmm."]}, "run_times": {"this_property": ["Our DFT code, r²SCAN single point with density of states (8 atoms, 10×10×10 k-mesh, 18×18×18 k-mesh for the density of states, spin-polarised): 50 s on 16 vCPUs (AMD EPYC)."]}}